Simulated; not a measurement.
{"formula": "C7H7N3", "space_group": "Pca2_1", "property": "refractive index and optical absorption", "method": {"name": "r²SCAN+rVV10 by independent particles, moved to HSE06's gap, without excitons, local fields, phonons or spin–orbit coupling", "program": "dft", "known_error": "In our tests on three crystals of molecules or rare-gas atoms the refractive index was 6 to 9% too high, partly because their relaxed cells are denser than the measured ones."}, "notes": ["Local fields, which are strong in a molecule or a molecular ion, would lower the index most along its bonds, and can halve the birefringence.", "The onsets rest on HSE06's gap, which is too narrow in such crystals, and leave out excitons, which lower a real edge and so take back much of that error, or reverse it. In our two tests, that gap lay 0.3 and 0.4 eV above the measured edge of absorption.", "The remaining notes are on the crystal's structure and ground state.", "In a crystal of molecules, the gap in r²SCAN+rVV10 was typically 35 to 45% narrower than by G₀W₀ in our tests."], "structure": {"cell": {"a": 17.129, "b": 4.69, "c": 7.909}, "sites": [["C", "4a", 0.068, 0.1181, 0], ["C", "4a", 0.0846, 0.339, 0.1178], ["C", "4a", 0.1295, -0.0052, 0.9088], ["C", "4a", 0.161, 0.4303, 0.1365], ["C", "4a", 0.2056, 0.0858, 0.9287], ["C", "4a", 0.2016, 0.4128, 0.5594], ["C", "4a", 0.2218, 0.3073, 0.0422], ["H", "4a", 0.0153, 0.148, 0.403], ["H", "4a", 0.0272, 0.5199, 0.6563], ["H", "4a", 0.0392, 0.6254, 0.2846], ["H", "4a", 0.0485, 0.9228, 0.5589], ["H", "4a", 0.1169, 0.8208, 0.8229], ["H", "4a", 0.1734, 0.6033, 0.2231], ["H", "4a", 0.2524, -0.0111, 0.8569], ["N", "4a", 0.0075, 0.9649, 0.4707], ["N", "4a", 0.0245, 0.4491, 0.217], ["N", "4a", 0.1388, 0.5035, 0.5711]], "relaxed_in": "r²SCAN+rVV10", "starting_structure": "a measured one from the Crystallography Open Database"}, "values": {"refractive_index_at_long_wavelengths": 1.89, "electronic_permittivity": 3.59, "refractive_index_at_589_nm": 2.0, "refractive_index_at_589_nm_by_polarisation": {"along a": 2.39, "along b": 1.8, "along c": 1.74}, "birefringence_at_long_wavelengths": 0.525, "birefringence_at_589_nm": 0.649, "abbe_number": 10, "onset_of_direct_absorption_at_1_per_μm_eV": 3.29, "onset_above_band_gap_eV": 0.02, "onset_of_direct_absorption_at_10_per_μm_eV": 3.52, "direct_absorption_at_589_nm_per_μm": 0, "efficiency_of_an_ideal_solar_cell_0.5_μm_thick_by_direct_absorption_percent": 2.4}, "ground_state": {"method": "r²SCAN+rVV10", "program": "dft", "energy_above_hull_meV_per_atom": 174, "magnetic_order": "none"}, "notes_on_the_results": {"notes": ["Every transition is moved up by 0.70 eV, which makes the least direct gap 3.26 eV, as in HSE06. That is also its band gap.", "The transition across r²SCAN+rVV10's least direct gap, at Γ, is weak: its Kane energy 2|p|²/m is 0.35 eV, as a mean over polarisations (0.00 along a, 1.1 along b and 0.00 along c). The first transition at that point whose mean Kane energy is 1 eV or more lies 0.67 eV higher.", "Some polarisation reaches 1 per μm at 3.26 eV, and at 3.38 eV all of them do, a spread of 0.12 eV. By axis, it is first reached at 3.29 eV along a, 3.26 eV along b and 3.38 eV along c.", "Up to 10 eV, the mean ε₂, smoothed by 0.1 eV, has 6 peaks, of which the lowest in energy and the most prominent are 6.7 at 4.0 eV, 4.0 at 4.8 eV, 1.4 at 6.7 eV and 3.6 at 9.0 eV.", "The remaining notes are on the crystal's structure and ground state.", "Its volume ends 6% smaller and its cell's c ends 8% shorter than in the measured structure from which it began. The calculation leaves out thermal and zero-point expansion."]}, "run_times": {"this_property": ["HSE06 single point with band energies (68 atoms, 18 k-points, bands at 6 k-points): 56 s on 32 vCPUs (Intel Xeon).", "r²SCAN+rVV10 single point with independent-particle optics (68 atoms, 24 k-points, 258 bands, k·p interpolation between the k-points): 95 s on 16 vCPUs (Intel Xeon).", "r²SCAN+rVV10 single point with independent-particle optics (68 atoms, 24 k-points, 1 k-point for the optics, 94 empty bands): 66 s on 16 vCPUs (Intel Xeon).", "Together these used 73 vCPU-minutes."]}}